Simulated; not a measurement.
{"formula": "SrIrZn3", "space_group": "P4/nmm", "property": "Mössbauer parameters", "of": {"nucleus": "193Ir"}, "method": {"name": "r²SCAN", "program": "dft", "known_error": "These runs use's own PAW data, which differ from the ground state's."}, "notes": ["Spin–orbit coupling is left out, which can move the gradients at and beside Ir. In our tests it moved some heavy elements' by next to nothing, and Bi's in Bi₂Se₃ by over half."], "values": {"sites": {"Ir": {"isomer_shift_mm_per_s": 0.54, "quadrupole_splitting_mm_per_s": -1.76, "Vzz_1e21_V_per_m2": -11.4, "asymmetry": 0, "Vzz_axis": "along c (towards a neighbouring Zn)"}}}, "structure": {"origin_choice": 2, "cell": {"a": 6.415, "c": 5.037}, "sites": [["Sr", "2a", 0.75, 0.25, 0], ["Ir", "2c", 0.25, 0.25, 0.3167], ["Zn", "2c", 0.25, 0.25, 0.8278], ["Zn", "4e", 0, 0, 0.5]], "relaxed_in": "r²SCAN", "starting_structure": "a calculated one from the Open Quantum Materials Database"}, "ground_state": {"method": "r²SCAN", "program": "dft", "energy_above_hull_meV_per_atom": 0, "magnetic_order": "none"}, "notes_on_the_results": {"notes": ["The parameters are for atoms at rest. Velocities are for the γ ray of 73 keV. The splitting has the sign of eQVzz, for the ground level's tabulated quadrupole moment Q of +751 mb (Stone, IAEA, INDC(NDS)-0833, 2021).", "By Löwdin's projections in the DFT code, Ir's d orbitals hold 8.56 electrons, and dxy + dx²−y² − (dxz + dyz)/2 − dz² is +0.01, with z along the axis of Vzz. These counts move charge from anions to cations, so they compare only between sites with like neighbours, and to about 0.03 electron. A positive imbalance makes Vzz more positive, but uneven p orbitals, which aren't counted, often outweigh it.", "The isomer shift is against Ir metal, from the density at the nucleus by a straight line that is fitted to the measured shifts of 7 sites. So few sites make the known error itself unsure, and five of them are complex ions, which we calculated in salts of our own choice."]}, "run_times": {"this_property": ["r²SCAN single point with electric field gradients (10 atoms, 1,782 k-points): 62 s on 4 vCPUs (Intel Xeon).", "r²SCAN single point with electric field gradients on a coarser k-mesh as a check (10 atoms, 882 k-points): 48 s on 4 vCPUs (Intel Xeon).", "r²SCAN single point (10 atoms, 432 k-points): 33 s on 4 vCPUs (AMD EPYC).", "Together these used 9.5 vCPU-minutes."]}}